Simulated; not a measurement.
{"formula": "PtS2", "space_group": "R-3m", "property": "effective masses", "method": {"name": "r²SCAN+rVV10 without spin–orbit coupling or phonons, as the bare bands' conductivity masses, averaged over each edge's carriers at 300 K", "program": "The DFT code and BoltzTraP2 26.3.1", "known_error": "In our tests against HSE06 with spin–orbit coupling, r²SCAN's mean masses were 8% off for the electrons of 12 semiconductors and 13% off for the holes of nine, which were mostly too light."}, "notes": ["A carrier's mass is the harmonic mean over directions.", "The distance to the next band is the least at one k-point, among the states within 0.1 eV of the edge.", "Spin–orbit coupling on its heavy atoms can change the masses markedly.", "Coordinates of k are in the reciprocal axes of the conventional cell."], "caution": "Some of these results are doubtful; see the notes after them.", "structure": {"cell": {"a": 3.54, "c": 31.952}, "sites": [["Pt", "6c", 0, 0, 0.0805], ["S", "6c", 0, 0, 0.214], ["S", "6c", 0, 0, 0.3754]], "relaxed_in": "r²SCAN+rVV10", "starting_structure": "a calculated one from the Open Quantum Materials Database"}, "values": {"electron_mass_mₑ": 0.46, "electron_masses_by_direction_mₑ": {"in the ab plane": 0.44, "along c": 0.49}, "electron_density_of_states_mass_mₑ": 2.4, "effective_density_of_conduction_states_at_300_K_per_cm3": 9.2e+19, "conduction_bottom_at": "near k = (0, 0.27, 1.11)", "distance_to_the_next_conduction_band_eV": 0.55, "hole_mass_mₑ": 1.4, "hole_masses_by_direction_mₑ": {"in the ab plane": 1.1, "along c": 3.2}, "hole_density_of_states_mass_mₑ": 6.3, "effective_density_of_valence_states_at_300_K_per_cm3": 3.9e+20, "valence_top_at": "near k = (0.14, 0.01, 1.16)", "distance_to_the_next_valence_band_eV": 0.23}, "ground_state": {"method": "r²SCAN+rVV10", "program": "dft", "energy_above_hull_meV_per_atom": 0, "magnetic_order": "none"}, "notes_on_the_results": {"notes": ["HSE06 puts the valence top near k = (0.12, 0, 0.5), so the holes' masses may differ from these.", "The remaining notes are on the crystal's structure and ground state.", "At its size, the gap in r²SCAN+rVV10 is typically 20 to 40% too narrow, by our tests, and can be under half the real one."]}, "run_times": {"this_property": ["r²SCAN+rVV10 single point with band energies, 2 runs (6 atoms, 100 k-points): 6 s (bands at 2 k-points) and 7 s (bands at 49 k-points) on 4 vCPUs (AMD EPYC).", "r²SCAN+rVV10 single point with band energies, 5 runs (6 atoms, 100 k-points): from 6 s (bands at 243 k-points) to 10 s (bands at 320 k-points) on 16 vCPUs (AMD EPYC), summing to 39 s.", "BoltzTraP2, band interpolation and Boltzmann transport (6 atoms, 4 bands, 780 irreducible k-points): 34 s on 4 vCPUs (Intel Xeon).", "Together these used 14 vCPU-minutes."]}}